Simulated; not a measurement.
{"material": "amorphous Al₀.₇Be₀.₃O₁.₁₆N₀.₁₃ on GaN", "family": "amorphous insulators on GaN and silicon carbide", "design": {"channel": "GaN", "host": "Al", "guest": "Be", "share": 0.3, "nitrogen": 0.1}, "what": "one periodic stack of amorphous Al₀.₇Be₀.₃O₁.₁₆N₀.₁₃ and GaN(0001), with two interfaces", "formula": "Al42Be18Ga120H18N128O78", "method": "Quenched from the melt with the learned potential PET-MAD, and partly relaxed in r²SCAN with the channel's inner planes held. The barriers use this stack's line-up, HSE06 edges for the channel, and dielectric-dependent PBE0 edges for the vibrating glass. The channel is two mirrored halves, whose backs are capped with hydrogen and face each other across a gap.", "check_against_measurements": {"summary": "Barriers for holes were compared with 18 photoemission values from three groups, mostly of simple oxides on GaN. A change of insulator within one group's values was 0.63 eV off, against 1.03 eV for predicting no change, but among the metal oxides alone it was hardly better than predicting no change. Barriers for electrons failed the same check (1.6 eV off, no better than no change), and oxynitrides, the interface's own dipole and the other properties are unchecked.", "properties": {"barrier for holes": {"bar": "missed, with an error in a change of 0.63 eV, where 0.5 was allowed and predicting no change gives 1.03", "least_change_taken_as_resolved": "0.65 eV"}}, "failed": {"barrier for electrons": "an error in a change of 1.63 eV, against a bar of 0.50 and 1.60 for predicting no change"}}, "known_limit": "Against 12 measured cases on GaN and SiC, ten of this method's conduction edges were within about 0.8 eV, as often high as low. MgO's was about 3 eV too low, and that of an oxide of Al and Ti 1.5 eV too high. So a change in the barrier for electrons between insulators was no better than predicting none.", "caveats": ["By our own rule, a cell is partly crystallised if its cations' strongest Bragg peak is over half a perfect crystal's. Glassy ones have 0.15 to 0.4 of it, and some lie between.", "The hybrid's gaps of these glasses can miss those of real films by about 2 eV either way. Silica's is 9.9 eV against a measured 8.9 (Afanas'ev and Stesmans, 2000), and MgO's barriers on GaN are 2.3 eV for holes and 0.1 for electrons, against a measured 1.2 and 2.8 (Supardan and colleagues, 2019)."], "against_photoemission": "This very pair wasn't compared. In the check's Al₂O₃ on GaN, the insulator's conduction edge over the channel's valence edge is 0.13 eV above the median of 3 series of measurements (whose values span 0.8 eV), and the barrier for holes is within 0.1 eV of the median of 2 series of measurements (whose values span 0.8 eV). Nitrogen moves the valence edge, and this design may miss by another amount.", "quench_ps": 13.8, "partly_crystallised": false, "strongest_bragg_peak_of_the_cations": 0.195, "barriers_ev": {"electrons": 2.32, "holes": 0.98}, "r2scan_gap_at_one_k_point_ev": 1.743, "largest_force_left_ev_angstrom": 0.078, "structure_from_learned_potential": {"lattice_angstrom": [[9.567, 5.524, 0.0], [-9.567, 5.524, 0.0], [0.0, 0.0, 45.241]], "sites_fractional": [["Ga", 0.9909, 0.5006, 0.6211], ["Ga", 0.1617, 0.8343, 0.6225], ["Ga", 0.9906, 0.9995, 0.6187], ["Ga", 0.1624, 0.3351, 0.615], ["Ga", 0.3217, 0.6686, 0.6189], ["Ga", 0.3229, 0.1593, 0.622], ["Ga", 0.4918, 0.5056, 0.6207], ["Ga", 0.6653, 0.8371, 0.6197], ["Ga", 0.4931, 0.997, 0.6202], ["Ga", 0.6633, 0.3335, 0.6187], ["Ga", 0.8212, 0.6584, 0.6254], ["Ga", 0.83, 0.1655, 0.6173], ["N", 0.158, 0.6695, 0.6053], ["N", 0.328, 0.9985, 0.6067], ["N", 0.1621, 0.1643, 0.6049], ["N", 0.3293, 0.5054, 0.6045], ["N", 0.4949, 0.8318, 0.6069], ["N", 0.4904, 0.3328, 0.6092], ["N", 0.6634, 0.6667, 0.6072], ["N", 0.8273, 0.9987, 0.6036], ["N", 0.659, 0.1637, 0.6051], ["N", 0.8242, 0.5022, 0.6056], ["N", 0.9899, 0.8281, 0.6095], ["N", 0.9943, 0.3352, 0.6052], ["Ga", 0.1652, 0.6671, 0.5628], ["Ga", 0.3324, 0.9995, 0.5632], ["Ga", 0.1666, 0.1656, 0.5622], ["Ga", 0.3341, 0.5018, 0.5619], ["Ga", 0.4997, 0.8333, 0.563], ["Ga", 0.4983, 0.3332, 0.5638], ["Ga", 0.6676, 0.6666, 0.5636], ["Ga", 0.8327, 0.9996, 0.5616], ["Ga", 0.6653, 0.166, 0.5624], ["Ga", 0.8327, 0.5014, 0.563], ["Ga", 0.9982, 0.8312, 0.5642], ["Ga", 0.9986, 0.3342, 0.5621], ["N", 0.0, 0.5, 0.5486], ["N", 0.1667, 0.8333, 0.5486], ["N", 0.0, 0.0, 0.5486], ["N", 0.1667, 0.3333, 0.5486], ["N", 0.3333, 0.6667, 0.5486], ["N", 0.3333, 0.1667, 0.5486], ["N", 0.5, 0.5, 0.5486], ["N", 0.6667, 0.8333, 0.5486], ["N", 0.5, 0.0, 0.5486], ["N", 0.6667, 0.3333, 0.5486], ["N", 0.8333, 0.6667, 0.5486], ["N", 0.8333, 0.1667, 0.5486], ["Ga", 0.0, 0.5, 0.5054], ["Ga", 0.1667, 0.8333, 0.5054], ["Ga", 0.0, 0.0, 0.5054], ["Ga", 0.1667, 0.3333, 0.5054], ["Ga", 0.3333, 0.6667, 0.5054], ["Ga", 0.3333, 0.1667, 0.5054], ["Ga", 0.5, 0.5, 0.5054], ["Ga", 0.6667, 0.8333, 0.5054], ["Ga", 0.5, 0.0, 0.5054], ["Ga", 0.6667, 0.3333, 0.5054], ["Ga", 0.8333, 0.6667, 0.5054], ["Ga", 0.8333, 0.1667, 0.5054], ["N", 0.1667, 0.6667, 0.4912], ["N", 0.3333, 1.0, 0.4912], ["N", 0.1667, 0.1667, 0.4912], ["N", 0.3333, 0.5, 0.4912], ["N", 0.5, 0.8333, 0.4912], ["N", 0.5, 0.3333, 0.4912], ["N", 0.6667, 0.6667, 0.4912], ["N", 0.8333, 1.0, 0.4912], ["N", 0.6667, 0.1667, 0.4912], ["N", 0.8333, 0.5, 0.4912], ["N", 0.0, 0.8333, 0.4912], ["N", 1.0, 0.3333, 0.4912], ["Ga", 0.1667, 0.6667, 0.448], ["Ga", 0.3333, 1.0, 0.448], ["Ga", 0.1667, 0.1667, 0.448], ["Ga", 0.3333, 0.5, 0.448], ["Ga", 0.5, 0.8333, 0.448], ["Ga", 0.5, 0.3333, 0.448], ["Ga", 0.6667, 0.6667, 0.448], ["Ga", 0.8333, 1.0, 0.448], ["Ga", 0.6667, 0.1667, 0.448], ["Ga", 0.8333, 0.5, 0.448], ["Ga", 0.0, 0.8333, 0.448], ["Ga", 1.0, 0.3333, 0.448], ["N", 0.0, 0.5, 0.4338], ["N", 0.1667, 0.8333, 0.4338], ["N", 0.0, 0.0, 0.4338], ["N", 0.1667, 0.3333, 0.4338], ["N", 0.3333, 0.6667, 0.4338], ["N", 0.3333, 0.1667, 0.4338], ["N", 0.5, 0.5, 0.4338], ["N", 0.6667, 0.8333, 0.4338], ["N", 0.5, 0.0, 0.4338], ["N", 0.6667, 0.3333, 0.4338], ["N", 0.8333, 0.6667, 0.4338], ["N", 0.8333, 0.1667, 0.4338], ["Ga", 0.0, 0.5, 0.3905], ["Ga", 0.1667, 0.8333, 0.3905], ["Ga", 0.0, 0.0, 0.3905], ["Ga", 0.1667, 0.3333, 0.3905], ["Ga", 0.3333, 0.6667, 0.3905], ["Ga", 0.3333, 0.1667, 0.3905], ["Ga", 0.5, 0.5, 0.3905], ["Ga", 0.6667, 0.8333, 0.3905], ["Ga", 0.5, 0.0, 0.3905], ["Ga", 0.6667, 0.3333, 0.3905], ["Ga", 0.8333, 0.6667, 0.3905], ["Ga", 0.8333, 0.1667, 0.3905], ["N", 0.1667, 0.6667, 0.3764], ["N", 0.3333, 1.0, 0.3764], ["N", 0.1667, 0.1667, 0.3764], ["N", 0.3333, 0.5, 0.3764], ["N", 0.5, 0.8333, 0.3764], ["N", 0.5, 0.3333, 0.3764], ["N", 0.6667, 0.6667, 0.3764], ["N", 0.8333, 1.0, 0.3764], ["N", 0.6667, 0.1667, 0.3764], ["N", 0.8333, 0.5, 0.3764], ["N", 0.0, 0.8333, 0.3764], ["N", 1.0, 0.3333, 0.3764], ["H", 0.3333, 1.0, 0.3539], ["H", 0.1667, 0.1667, 0.3539], ["H", 0.3333, 0.5, 0.3539], ["H", 0.5, 0.8333, 0.3539], ["H", 0.6667, 0.6667, 0.3539], ["H", 0.6667, 0.1667, 0.3539], ["H", 0.8333, 0.5, 0.3539], ["H", 0.0, 0.8333, 0.3539], ["H", 1.0, 0.3333, 0.3539], ["Ga", 0.0123, 0.5055, 0.0006], ["Ga", 0.1717, 0.8309, 0.0021], ["Ga", 0.0065, 0.0066, 0.9973], ["Ga", 0.1781, 0.3367, 0.0009], ["Ga", 0.3419, 0.6685, 0.0031], ["Ga", 0.3359, 0.1667, 0.9999], ["Ga", 0.5074, 0.5049, 0.002], ["Ga", 0.6817, 0.8395, 0.9999], ["Ga", 0.5028, 0.0027, 0.0005], ["Ga", 0.685, 0.3374, 0.9974], ["Ga", 0.8308, 0.6614, 0.9981], ["Ga", 0.8369, 0.165, 0.0006], ["N", 0.1745, 0.6681, 0.0164], ["N", 0.3372, 0.0019, 0.0149], ["N", 0.1713, 0.1673, 0.0144], ["N", 0.3401, 0.5012, 0.0162], ["N", 0.5104, 0.8391, 0.0132], ["N", 0.5097, 0.3341, 0.0112], ["N", 0.6731, 0.668, 0.0156], ["N", 0.8455, 0.0068, 0.0153], ["N", 0.6711, 0.1678, 0.014], ["N", 0.8435, 0.504, 0.0139], ["N", 0.0012, 0.8339, 0.0106], ["N", 0.0065, 0.3337, 0.0125], ["Ga", 0.1671, 0.6664, 0.0585], ["Ga", 0.3342, 0.0006, 0.0578], ["Ga", 0.1665, 0.166, 0.0573], ["Ga", 0.334, 0.4998, 0.0585], ["Ga", 0.5023, 0.8347, 0.0572], ["Ga", 0.5017, 0.3332, 0.0564], ["Ga", 0.668, 0.6672, 0.0579], ["Ga", 0.8353, 0.001, 0.0576], ["Ga", 0.6673, 0.1672, 0.0573], ["Ga", 0.8342, 0.5007, 0.057], ["Ga", 0.999, 0.8335, 0.0562], ["Ga", 0.0008, 0.3332, 0.0569], ["N", 0.0, 0.5, 0.0716], ["N", 0.1667, 0.8333, 0.0716], ["N", 0.0, 0.0, 0.0716], ["N", 0.1667, 0.3333, 0.0716], ["N", 0.3333, 0.6667, 0.0716], ["N", 0.3333, 0.1667, 0.0716], ["N", 0.5, 0.5, 0.0716], ["N", 0.6667, 0.8333, 0.0716], ["N", 0.5, 0.0, 0.0716], ["N", 0.6667, 0.3333, 0.0716], ["N", 0.8333, 0.6667, 0.0716], ["N", 0.8333, 0.1667, 0.0716], ["Ga", 0.0, 0.5, 0.1148], ["Ga", 0.1667, 0.8333, 0.1148], ["Ga", 0.0, 0.0, 0.1148], ["Ga", 0.1667, 0.3333, 0.1148], ["Ga", 0.3333, 0.6667, 0.1148], ["Ga", 0.3333, 0.1667, 0.1148], ["Ga", 0.5, 0.5, 0.1148], ["Ga", 0.6667, 0.8333, 0.1148], ["Ga", 0.5, 0.0, 0.1148], ["Ga", 0.6667, 0.3333, 0.1148], ["Ga", 0.8333, 0.6667, 0.1148], ["Ga", 0.8333, 0.1667, 0.1148], ["N", 0.1667, 0.6667, 0.129], ["N", 0.3333, 1.0, 0.129], ["N", 0.1667, 0.1667, 0.129], ["N", 0.3333, 0.5, 0.129], ["N", 0.5, 0.8333, 0.129], ["N", 0.5, 0.3333, 0.129], ["N", 0.6667, 0.6667, 0.129], ["N", 0.8333, 1.0, 0.129], ["N", 0.6667, 0.1667, 0.129], ["N", 0.8333, 0.5, 0.129], ["N", 0.0, 0.8333, 0.129], ["N", 1.0, 0.3333, 0.129], ["Ga", 0.1667, 0.6667, 0.1722], ["Ga", 0.3333, 1.0, 0.1722], ["Ga", 0.1667, 0.1667, 0.1722], ["Ga", 0.3333, 0.5, 0.1722], ["Ga", 0.5, 0.8333, 0.1722], ["Ga", 0.5, 0.3333, 0.1722], ["Ga", 0.6667, 0.6667, 0.1722], ["Ga", 0.8333, 1.0, 0.1722], ["Ga", 0.6667, 0.1667, 0.1722], ["Ga", 0.8333, 0.5, 0.1722], ["Ga", 0.0, 0.8333, 0.1722], ["Ga", 1.0, 0.3333, 0.1722], ["N", 0.0, 0.5, 0.1864], ["N", 0.1667, 0.8333, 0.1864], ["N", 0.0, 0.0, 0.1864], ["N", 0.1667, 0.3333, 0.1864], ["N", 0.3333, 0.6667, 0.1864], ["N", 0.3333, 0.1667, 0.1864], ["N", 0.5, 0.5, 0.1864], ["N", 0.6667, 0.8333, 0.1864], ["N", 0.5, 0.0, 0.1864], ["N", 0.6667, 0.3333, 0.1864], ["N", 0.8333, 0.6667, 0.1864], ["N", 0.8333, 0.1667, 0.1864], ["Ga", 0.0, 0.5, 0.2296], ["Ga", 0.1667, 0.8333, 0.2296], ["Ga", 0.0, 0.0, 0.2296], ["Ga", 0.1667, 0.3333, 0.2296], ["Ga", 0.3333, 0.6667, 0.2296], ["Ga", 0.3333, 0.1667, 0.2296], ["Ga", 0.5, 0.5, 0.2296], ["Ga", 0.6667, 0.8333, 0.2296], ["Ga", 0.5, 0.0, 0.2296], ["Ga", 0.6667, 0.3333, 0.2296], ["Ga", 0.8333, 0.6667, 0.2296], ["Ga", 0.8333, 0.1667, 0.2296], ["N", 0.1667, 0.6667, 0.2438], ["N", 0.3333, 1.0, 0.2438], ["N", 0.1667, 0.1667, 0.2438], ["N", 0.3333, 0.5, 0.2438], ["N", 0.5, 0.8333, 0.2438], ["N", 0.5, 0.3333, 0.2438], ["N", 0.6667, 0.6667, 0.2438], ["N", 0.8333, 1.0, 0.2438], ["N", 0.6667, 0.1667, 0.2438], ["N", 0.8333, 0.5, 0.2438], ["N", 0.0, 0.8333, 0.2438], ["N", 1.0, 0.3333, 0.2438], ["H", 0.3333, 1.0, 0.2663], ["H", 0.1667, 0.1667, 0.2663], ["H", 0.3333, 0.5, 0.2663], ["H", 0.5, 0.8333, 0.2663], ["H", 0.6667, 0.6667, 0.2663], ["H", 0.6667, 0.1667, 0.2663], ["H", 0.8333, 0.5, 0.2663], ["H", 0.0, 0.8333, 0.2663], ["H", 1.0, 0.3333, 0.2663], ["O", 0.3356, 0.0045, 0.7119], ["Al", 0.7759, 0.583, 0.8262], ["Al", 0.4587, 0.7841, 0.8358], ["O", 0.2898, 0.1207, 0.9597], ["Al", 0.3568, 0.5197, 0.9457], ["Al", 0.047, 0.3285, 0.8841], ["Al", 0.2037, 0.8076, 0.8316], ["N", 0.6471, 0.1381, 0.7103], ["N", 0.7728, 0.3487, 0.8663], ["O", 0.8051, 0.1348, 0.6575], ["N", 0.7373, 0.3377, 0.9557], ["O", 0.2132, 0.8219, 0.9628], ["Al", 0.501, 0.8644, 0.7606], ["O", 0.5392, 0.8326, 0.9075], ["O", 0.8347, 0.7069, 0.7249], ["O", 0.6953, 0.3216, 0.6584], ["Al", 0.637, 0.6913, 0.6783], ["O", 0.1541, 0.2958, 0.9076], ["Al", 0.9692, 0.198, 0.8184], ["O", 0.4963, 0.2556, 0.7478], ["O", 0.65, 0.3997, 0.8227], ["Al", 0.5924, 0.3359, 0.8728], ["Al", 0.2784, 0.4147, 0.8177], ["Al", 0.3001, 0.5058, 0.6732], ["O", 0.7382, 0.2349, 0.7636], ["O", 0.0763, 0.9386, 0.7072], ["Al", 0.4748, 0.9782, 0.7012], ["Al", 0.749, 0.3095, 0.8267], ["Al", 0.9365, 0.0178, 0.8715], ["Be", 0.9047, 0.3363, 0.7706], ["O", 0.9665, 0.274, 0.7415], ["N", 0.7937, 0.447, 0.7115], ["O", 0.8139, 0.0452, 0.804], ["O", 0.1249, 0.3239, 0.7975], ["O", 0.0545, 0.5365, 0.9606], ["O", 0.3264, 0.2283, 0.9073], ["Al", 0.7846, 0.6009, 0.8993], ["O", 0.6137, 0.802, 0.8526], ["O", 0.7618, 0.8097, 0.7785], ["Be", 0.219, 0.9763, 0.6856], ["O", 0.233, 0.0632, 0.77], ["O", 0.1231, 0.1997, 0.7067], ["Al", 0.2785, 0.0836, 0.8841], ["Be", 0.8286, 0.433, 0.6764], ["O", 0.7646, 0.592, 0.9575], ["O", 0.4535, 0.8307, 0.7196], ["O", 0.368, 0.6826, 0.8701], ["O", 0.3311, 0.5985, 0.8197], ["O", 0.2623, 0.1141, 0.6622], ["Al", 0.855, 0.0086, 0.9434], ["Be", 0.5348, 0.4534, 0.8272], ["O", 0.1324, 0.9045, 0.8181], ["O", 0.4612, 0.9969, 0.7673], ["Al", 0.0196, 0.7852, 0.7274], ["Al", 0.1307, 0.6627, 0.6766], ["Al", 0.198, 0.2049, 0.9378], ["O", 0.183, 0.8378, 0.664], ["Be", 0.4811, 0.0626, 0.8421], ["Be", 0.2076, 0.6757, 0.951], ["O", 0.6925, 0.6914, 0.9064], ["Be", 0.2398, 0.5465, 0.8568], ["O", 0.1082, 0.0301, 0.8698], ["Be", 0.1359, 0.9215, 0.7845], ["Al", 0.79, 0.1256, 0.7304], ["Al", 0.0301, 0.6359, 0.784], ["Al", 0.996, 0.0347, 0.7198], ["N", 0.9765, 0.5197, 0.661], ["Al", 0.1509, 0.3398, 0.7304], ["O", 0.4959, 0.0389, 0.9581], ["O", 0.827, 0.6156, 0.8626], ["O", 0.9727, 0.4972, 0.7598], ["O", 0.9559, 0.1824, 0.859], ["Al", 0.6694, 0.1551, 0.9441], ["O", 0.7581, 0.6314, 0.6686], ["O", 0.4067, 0.3798, 0.8048], ["O", 0.5871, 0.5229, 0.7584], ["O", 0.0684, 0.6665, 0.7133], ["Be", 0.9475, 0.5192, 0.727], ["O", 0.2458, 0.9448, 0.9092], ["O", 0.9256, 0.5874, 0.8146], ["Be", 0.6878, 0.4386, 0.9422], ["O", 0.4107, 0.5374, 0.9081], ["O", 0.6485, 0.6272, 0.8209], ["O", 0.8406, 0.0227, 0.7066], ["O", 0.7002, 0.8535, 0.6603], ["O", 0.9832, 0.0457, 0.7584], ["O", 0.5148, 0.5516, 0.9617], ["O", 0.446, 0.1489, 0.8651], ["Al", 0.6737, 0.1631, 0.6709], ["O", 0.3841, 0.8999, 0.8406], ["Al", 0.3739, 0.0731, 0.7494], ["O", 0.6128, 0.1318, 0.8224], ["O", 0.1991, 0.7075, 0.7995], ["O", 0.2447, 0.3525, 0.9616], ["Al", 0.6638, 0.0679, 0.7911], ["O", 0.0799, 0.4846, 0.8649], ["O", 0.5873, 0.689, 0.7162], ["O", 0.2628, 0.3082, 0.755], ["N", 0.9492, 0.6038, 0.9096], ["O", 0.6941, 0.9843, 0.7563], ["O", 0.2771, 0.6451, 0.6598], ["O", 0.2459, 0.4009, 0.8564], ["Al", 0.7209, 0.8173, 0.8193], ["Be", 0.7892, 0.5861, 0.7012], ["Al", 0.9508, 0.5444, 0.8674], ["O", 0.8817, 0.8942, 0.8419], ["O", 0.0302, 0.074, 0.955], ["Al", 0.4097, 0.6533, 0.7256], ["O", 0.508, 0.0128, 0.6616], ["O", 0.387, 0.6768, 0.7634], ["O", 0.4773, 0.5607, 0.6606], ["O", 0.0534, 0.7891, 0.7653], ["Al", 0.9211, 0.4555, 0.9345], ["N", 0.7472, 0.8469, 0.9619], ["O", 0.6462, 0.4275, 0.9094], ["Be", 0.827, 0.9716, 0.7737], ["Al", 0.1281, 0.7547, 0.9021], ["O", 0.1121, 0.7298, 0.8636], ["O", 0.0771, 0.1035, 0.8149], ["O", 0.7968, 0.12, 0.9598], ["Be", 0.0536, 0.975, 0.8336], ["Be", 0.6714, 0.9751, 0.9024], ["Be", 0.829, 0.0116, 0.6713], ["O", 0.4909, 0.4186, 0.8629], ["Al", 0.1467, 0.1761, 0.6701], ["Al", 0.143, 0.1649, 0.7792], ["Al", 0.6955, 0.6894, 0.7483], ["Al", 0.55, 0.6974, 0.8867], ["Be", 0.3787, 0.7531, 0.9006], ["O", 0.8903, 0.3084, 0.8078], ["O", 0.9211, 0.3259, 0.9106], ["Be", 0.7842, 0.2541, 0.8913], ["O", 0.2442, 0.7071, 0.9169], ["O", 0.8295, 0.9955, 0.9038], ["O", 0.5502, 0.8646, 0.8015], ["Be", 0.2978, 0.6517, 0.7909], ["N", 0.2626, 0.5019, 0.7114], ["O", 0.2012, 0.3424, 0.6552], ["O", 0.6675, 0.1139, 0.9059], ["Al", 0.3366, 0.3766, 0.8869], ["Al", 0.675, 0.6812, 0.9459], ["Al", 0.3189, 0.9865, 0.9461], ["O", 0.3251, 0.6438, 0.9626], ["Al", 0.4421, 0.3702, 0.7657], ["Al", 0.6652, 0.289, 0.7335], ["O", 0.982, 0.0436, 0.6578]]}, "structure_after_r2scan": {"lattice_angstrom": [[9.567, 5.524, 0.0], [-9.567, 5.524, 0.0], [0.0, 0.0, 45.241]], "sites_fractional": [["Ga", 0.9909, 0.4996, 0.6212], ["Ga", 0.1625, 0.8331, 0.6227], ["Ga", 0.9907, 0.9981, 0.6188], ["Ga", 0.1629, 0.3335, 0.6153], ["Ga", 0.3217, 0.6668, 0.619], ["Ga", 0.3232, 0.158, 0.6222], ["Ga", 0.4922, 0.5046, 0.6209], ["Ga", 0.6654, 0.8352, 0.6199], ["Ga", 0.4931, 0.9957, 0.6205], ["Ga", 0.6634, 0.332, 0.6189], ["Ga", 0.8219, 0.6568, 0.6257], ["Ga", 0.8301, 0.1639, 0.6176], ["N", 0.1586, 0.6687, 0.6053], ["N", 0.3284, 0.9976, 0.6067], ["N", 0.1624, 0.163, 0.605], ["N", 0.3296, 0.504, 0.6045], ["N", 0.495, 0.8306, 0.607], ["N", 0.4907, 0.3318, 0.6092], ["N", 0.6637, 0.6653, 0.6073], ["N", 0.8272, 0.9972, 0.6037], ["N", 0.6591, 0.1623, 0.6052], ["N", 0.8239, 0.5006, 0.6056], ["N", 0.9907, 0.8273, 0.6095], ["N", 0.9948, 0.3337, 0.6053], ["Ga", 0.1653, 0.6671, 0.5629], ["Ga", 0.3324, 0.9994, 0.5634], ["Ga", 0.1666, 0.1655, 0.5623], ["Ga", 0.334, 0.5016, 0.562], ["Ga", 0.4997, 0.8332, 0.5632], ["Ga", 0.4982, 0.333, 0.564], ["Ga", 0.6677, 0.6665, 0.5638], ["Ga", 0.8326, 0.9995, 0.5617], ["Ga", 0.6653, 0.1658, 0.5625], ["Ga", 0.8326, 0.5014, 0.5631], ["Ga", 0.9982, 0.8308, 0.5644], ["Ga", 0.9988, 0.3341, 0.5624], ["N", 0.0, 0.5, 0.5486], ["N", 0.1667, 0.8333, 0.5486], ["N", 0.0, 0.0, 0.5486], ["N", 0.1667, 0.3333, 0.5486], ["N", 0.3333, 0.6667, 0.5486], ["N", 0.3333, 0.1667, 0.5486], ["N", 0.5, 0.5, 0.5486], ["N", 0.6667, 0.8333, 0.5486], ["N", 0.5, 0.0, 0.5486], ["N", 0.6667, 0.3333, 0.5486], ["N", 0.8333, 0.6667, 0.5486], ["N", 0.8333, 0.1667, 0.5486], ["Ga", 0.0, 0.5, 0.5054], ["Ga", 0.1667, 0.8333, 0.5054], ["Ga", 0.0, 0.0, 0.5054], ["Ga", 0.1667, 0.3333, 0.5054], ["Ga", 0.3333, 0.6667, 0.5054], ["Ga", 0.3333, 0.1667, 0.5054], ["Ga", 0.5, 0.5, 0.5054], ["Ga", 0.6667, 0.8333, 0.5054], ["Ga", 0.5, 0.0, 0.5054], ["Ga", 0.6667, 0.3333, 0.5054], ["Ga", 0.8333, 0.6667, 0.5054], ["Ga", 0.8333, 0.1667, 0.5054], ["N", 0.1667, 0.6667, 0.4912], ["N", 0.3333, 1.0, 0.4912], ["N", 0.1667, 0.1667, 0.4912], ["N", 0.3333, 0.5, 0.4912], ["N", 0.5, 0.8333, 0.4912], ["N", 0.5, 0.3333, 0.4912], ["N", 0.6667, 0.6667, 0.4912], ["N", 0.8333, 1.0, 0.4912], ["N", 0.6667, 0.1667, 0.4912], ["N", 0.8333, 0.5, 0.4912], ["N", 0.0, 0.8333, 0.4912], ["N", 1.0, 0.3333, 0.4912], ["Ga", 0.1667, 0.6667, 0.448], ["Ga", 0.3333, 1.0, 0.448], ["Ga", 0.1667, 0.1667, 0.448], ["Ga", 0.3333, 0.5, 0.448], ["Ga", 0.5, 0.8333, 0.448], ["Ga", 0.5, 0.3333, 0.448], ["Ga", 0.6667, 0.6667, 0.448], ["Ga", 0.8333, 1.0, 0.448], ["Ga", 0.6667, 0.1667, 0.448], ["Ga", 0.8333, 0.5, 0.448], ["Ga", 0.0, 0.8333, 0.448], ["Ga", 1.0, 0.3333, 0.448], ["N", 0.0, 0.5, 0.4338], ["N", 0.1667, 0.8333, 0.4338], ["N", 0.0, 0.0, 0.4338], ["N", 0.1667, 0.3333, 0.4338], ["N", 0.3333, 0.6667, 0.4338], ["N", 0.3333, 0.1667, 0.4338], ["N", 0.5, 0.5, 0.4338], ["N", 0.6667, 0.8333, 0.4338], ["N", 0.5, 0.0, 0.4338], ["N", 0.6667, 0.3333, 0.4338], ["N", 0.8333, 0.6667, 0.4338], ["N", 0.8333, 0.1667, 0.4338], ["Ga", 0.0, 0.5, 0.3905], ["Ga", 0.1667, 0.8333, 0.3905], ["Ga", 0.0, 0.0, 0.3905], ["Ga", 0.1667, 0.3333, 0.3905], ["Ga", 0.3333, 0.6667, 0.3905], ["Ga", 0.3333, 0.1667, 0.3905], ["Ga", 0.5, 0.5, 0.3905], ["Ga", 0.6667, 0.8333, 0.3905], ["Ga", 0.5, 0.0, 0.3905], ["Ga", 0.6667, 0.3333, 0.3905], ["Ga", 0.8333, 0.6667, 0.3905], ["Ga", 0.8333, 0.1667, 0.3905], ["N", 0.1667, 0.6667, 0.3764], ["N", 0.3333, 1.0, 0.3764], ["N", 0.1667, 0.1667, 0.3764], ["N", 0.3333, 0.5, 0.3764], ["N", 0.5, 0.8333, 0.3764], ["N", 0.5, 0.3333, 0.3764], ["N", 0.6667, 0.6667, 0.3764], ["N", 0.8333, 1.0, 0.3764], ["N", 0.6667, 0.1667, 0.3764], ["N", 0.8333, 0.5, 0.3764], ["N", 0.0, 0.8333, 0.3764], ["N", 1.0, 0.3333, 0.3764], ["H", 0.3333, 1.0, 0.3539], ["H", 0.1667, 0.1667, 0.3539], ["H", 0.3333, 0.5, 0.3539], ["H", 0.5, 0.8333, 0.3539], ["H", 0.6667, 0.6667, 0.3539], ["H", 0.6667, 0.1667, 0.3539], ["H", 0.8333, 0.5, 0.3539], ["H", 0.0, 0.8333, 0.3539], ["H", 1.0, 0.3333, 0.3539], ["Ga", 0.0117, 0.5051, 0.0005], ["Ga", 0.1713, 0.8307, 0.0019], ["Ga", 0.0045, 0.0051, 0.9968], ["Ga", 0.1778, 0.3356, 0.0007], ["Ga", 0.3411, 0.6679, 0.0028], ["Ga", 0.3347, 0.1657, 0.9995], ["Ga", 0.5065, 0.5048, 0.0018], ["Ga", 0.6821, 0.8387, 0.9998], ["Ga", 0.5022, 0.0025, 0.0002], ["Ga", 0.685, 0.3371, 0.9969], ["Ga", 0.8297, 0.6606, 0.9978], ["Ga", 0.8357, 0.1637, 0.0004], ["N", 0.1743, 0.6681, 0.0163], ["N", 0.337, 0.0016, 0.0149], ["N", 0.1703, 0.1661, 0.0142], ["N", 0.3393, 0.5008, 0.0162], ["N", 0.5101, 0.8388, 0.013], ["N", 0.5089, 0.3338, 0.0111], ["N", 0.6727, 0.6672, 0.0157], ["N", 0.8451, 0.0066, 0.0154], ["N", 0.6707, 0.1674, 0.014], ["N", 0.843, 0.5035, 0.0138], ["N", 0.0008, 0.8332, 0.0106], ["N", 0.006, 0.3331, 0.0124], ["Ga", 0.1671, 0.6665, 0.0584], ["Ga", 0.3341, 0.0006, 0.0576], ["Ga", 0.1664, 0.1658, 0.0571], ["Ga", 0.3339, 0.4998, 0.0584], ["Ga", 0.5022, 0.8348, 0.0569], ["Ga", 0.5016, 0.3331, 0.0561], ["Ga", 0.6679, 0.6671, 0.0578], ["Ga", 0.8354, 0.001, 0.0576], ["Ga", 0.6671, 0.1672, 0.0571], ["Ga", 0.8342, 0.5008, 0.0569], ["Ga", 0.9987, 0.8334, 0.056], ["Ga", 0.0007, 0.333, 0.0567], ["N", 0.0, 0.5, 0.0716], ["N", 0.1667, 0.8333, 0.0716], ["N", 0.0, 0.0, 0.0716], ["N", 0.1667, 0.3333, 0.0716], ["N", 0.3333, 0.6667, 0.0716], ["N", 0.3333, 0.1667, 0.0716], ["N", 0.5, 0.5, 0.0716], ["N", 0.6667, 0.8333, 0.0716], ["N", 0.5, 0.0, 0.0716], ["N", 0.6667, 0.3333, 0.0716], ["N", 0.8333, 0.6667, 0.0716], ["N", 0.8333, 0.1667, 0.0716], ["Ga", 0.0, 0.5, 0.1148], ["Ga", 0.1667, 0.8333, 0.1148], ["Ga", 0.0, 0.0, 0.1148], ["Ga", 0.1667, 0.3333, 0.1148], ["Ga", 0.3333, 0.6667, 0.1148], ["Ga", 0.3333, 0.1667, 0.1148], ["Ga", 0.5, 0.5, 0.1148], ["Ga", 0.6667, 0.8333, 0.1148], ["Ga", 0.5, 0.0, 0.1148], ["Ga", 0.6667, 0.3333, 0.1148], ["Ga", 0.8333, 0.6667, 0.1148], ["Ga", 0.8333, 0.1667, 0.1148], ["N", 0.1667, 0.6667, 0.129], ["N", 0.3333, 1.0, 0.129], ["N", 0.1667, 0.1667, 0.129], ["N", 0.3333, 0.5, 0.129], ["N", 0.5, 0.8333, 0.129], ["N", 0.5, 0.3333, 0.129], ["N", 0.6667, 0.6667, 0.129], ["N", 0.8333, 1.0, 0.129], ["N", 0.6667, 0.1667, 0.129], ["N", 0.8333, 0.5, 0.129], ["N", 0.0, 0.8333, 0.129], ["N", 1.0, 0.3333, 0.129], ["Ga", 0.1667, 0.6667, 0.1722], ["Ga", 0.3333, 1.0, 0.1722], ["Ga", 0.1667, 0.1667, 0.1722], ["Ga", 0.3333, 0.5, 0.1722], ["Ga", 0.5, 0.8333, 0.1722], ["Ga", 0.5, 0.3333, 0.1722], ["Ga", 0.6667, 0.6667, 0.1722], ["Ga", 0.8333, 1.0, 0.1722], ["Ga", 0.6667, 0.1667, 0.1722], ["Ga", 0.8333, 0.5, 0.1722], ["Ga", 0.0, 0.8333, 0.1722], ["Ga", 1.0, 0.3333, 0.1722], ["N", 0.0, 0.5, 0.1864], ["N", 0.1667, 0.8333, 0.1864], ["N", 0.0, 0.0, 0.1864], ["N", 0.1667, 0.3333, 0.1864], ["N", 0.3333, 0.6667, 0.1864], ["N", 0.3333, 0.1667, 0.1864], ["N", 0.5, 0.5, 0.1864], ["N", 0.6667, 0.8333, 0.1864], ["N", 0.5, 0.0, 0.1864], ["N", 0.6667, 0.3333, 0.1864], ["N", 0.8333, 0.6667, 0.1864], ["N", 0.8333, 0.1667, 0.1864], ["Ga", 0.0, 0.5, 0.2296], ["Ga", 0.1667, 0.8333, 0.2296], ["Ga", 0.0, 0.0, 0.2296], ["Ga", 0.1667, 0.3333, 0.2296], ["Ga", 0.3333, 0.6667, 0.2296], ["Ga", 0.3333, 0.1667, 0.2296], ["Ga", 0.5, 0.5, 0.2296], ["Ga", 0.6667, 0.8333, 0.2296], ["Ga", 0.5, 0.0, 0.2296], ["Ga", 0.6667, 0.3333, 0.2296], ["Ga", 0.8333, 0.6667, 0.2296], ["Ga", 0.8333, 0.1667, 0.2296], ["N", 0.1667, 0.6667, 0.2438], ["N", 0.3333, 1.0, 0.2438], ["N", 0.1667, 0.1667, 0.2438], ["N", 0.3333, 0.5, 0.2438], ["N", 0.5, 0.8333, 0.2438], ["N", 0.5, 0.3333, 0.2438], ["N", 0.6667, 0.6667, 0.2438], ["N", 0.8333, 1.0, 0.2438], ["N", 0.6667, 0.1667, 0.2438], ["N", 0.8333, 0.5, 0.2438], ["N", 0.0, 0.8333, 0.2438], ["N", 1.0, 0.3333, 0.2438], ["H", 0.3333, 1.0, 0.2663], ["H", 0.1667, 0.1667, 0.2663], ["H", 0.3333, 0.5, 0.2663], ["H", 0.5, 0.8333, 0.2663], ["H", 0.6667, 0.6667, 0.2663], ["H", 0.6667, 0.1667, 0.2663], ["H", 0.8333, 0.5, 0.2663], ["H", 0.0, 0.8333, 0.2663], ["H", 1.0, 0.3333, 0.2663], ["O", 0.3377, 0.0031, 0.7125], ["Al", 0.7723, 0.5833, 0.826], ["Al", 0.4576, 0.7825, 0.8362], ["O", 0.2895, 0.1202, 0.9594], ["Al", 0.3551, 0.519, 0.9455], ["Al", 0.0469, 0.3272, 0.8838], ["Al", 0.2014, 0.8058, 0.8315], ["N", 0.6484, 0.1365, 0.7104], ["N", 0.7737, 0.3476, 0.8664], ["O", 0.8053, 0.1323, 0.6576], ["N", 0.7364, 0.3359, 0.9555], ["O", 0.2124, 0.8223, 0.9626], ["Al", 0.5044, 0.8621, 0.7614], ["O", 0.5361, 0.8295, 0.9082], ["O", 0.8362, 0.7062, 0.725], ["O", 0.695, 0.3189, 0.6584], ["Al", 0.6373, 0.6897, 0.6787], ["O", 0.1538, 0.2979, 0.9081], ["Al", 0.9697, 0.1997, 0.8179], ["O", 0.4983, 0.2535, 0.7483], ["O", 0.6453, 0.397, 0.8249], ["Al", 0.5928, 0.3375, 0.871], ["Al", 0.2761, 0.4122, 0.8177], ["Al", 0.3009, 0.5036, 0.6735], ["O", 0.74, 0.2354, 0.7637], ["O", 0.0784, 0.9379, 0.7069], ["Al", 0.4763, 0.9764, 0.7016], ["Al", 0.75, 0.3096, 0.8268], ["Al", 0.932, 0.0155, 0.8708], ["Be", 0.9064, 0.3371, 0.7707], ["O", 0.9666, 0.2711, 0.7413], ["N", 0.7953, 0.4459, 0.7114], ["O", 0.8165, 0.0511, 0.8028], ["O", 0.125, 0.3246, 0.7968], ["O", 0.0524, 0.5359, 0.9606], ["O", 0.3226, 0.2256, 0.9069], ["Al", 0.7829, 0.5996, 0.8988], ["O", 0.612, 0.8009, 0.8535], ["O", 0.7616, 0.8086, 0.7785], ["Be", 0.2219, 0.9754, 0.6858], ["O", 0.2371, 0.0626, 0.7707], ["O", 0.1238, 0.1977, 0.7069], ["Al", 0.2757, 0.0822, 0.8832], ["Be", 0.8285, 0.4323, 0.6763], ["O", 0.7602, 0.588, 0.958], ["O", 0.4548, 0.8292, 0.7201], ["O", 0.365, 0.6811, 0.8702], ["O", 0.3289, 0.5963, 0.82], ["O", 0.2646, 0.1136, 0.6623], ["Al", 0.8546, 0.0075, 0.943], ["Be", 0.5311, 0.4529, 0.8275], ["O", 0.1294, 0.9021, 0.818], ["O", 0.4664, 0.9962, 0.7682], ["Al", 0.0215, 0.7845, 0.727], ["Al", 0.1318, 0.6612, 0.6765], ["Al", 0.197, 0.2045, 0.9374], ["O", 0.1857, 0.8369, 0.664], ["Be", 0.4801, 0.0619, 0.8413], ["Be", 0.2051, 0.6751, 0.9508], ["O", 0.6912, 0.6901, 0.9066], ["Be", 0.2371, 0.5457, 0.8566], ["O", 0.1036, 0.0275, 0.8697], ["Be", 0.1365, 0.9203, 0.7845], ["Al", 0.7917, 0.1236, 0.7302], ["Al", 0.0289, 0.635, 0.7833], ["Al", 0.9975, 0.0327, 0.72], ["N", 0.9758, 0.5208, 0.6608], ["Al", 0.1511, 0.338, 0.7306], ["O", 0.4946, 0.0383, 0.9581], ["O", 0.8258, 0.6133, 0.8623], ["O", 0.9772, 0.4968, 0.7593], ["O", 0.9533, 0.1814, 0.8588], ["Al", 0.6683, 0.1532, 0.9437], ["O", 0.7584, 0.6301, 0.6689], ["O", 0.4048, 0.3774, 0.8048], ["O", 0.5892, 0.5208, 0.7588], ["O", 0.069, 0.6654, 0.713], ["Be", 0.9501, 0.5179, 0.7268], ["O", 0.2438, 0.9438, 0.9088], ["O", 0.9165, 0.5869, 0.8122], ["Be", 0.6868, 0.4368, 0.9416], ["O", 0.4093, 0.5364, 0.9082], ["O", 0.6427, 0.6246, 0.821], ["O", 0.8422, 0.0202, 0.7066], ["O", 0.701, 0.8513, 0.6604], ["O", 0.9855, 0.0427, 0.7584], ["O", 0.5134, 0.5559, 0.962], ["O", 0.4434, 0.1477, 0.8643], ["Al", 0.6747, 0.1613, 0.6712], ["O", 0.3831, 0.8984, 0.84], ["Al", 0.3773, 0.071, 0.7501], ["O", 0.6137, 0.1319, 0.822], ["O", 0.1955, 0.7033, 0.7999], ["O", 0.2459, 0.3517, 0.9617], ["Al", 0.6657, 0.0719, 0.7903], ["O", 0.0782, 0.4837, 0.8653], ["O", 0.587, 0.6859, 0.7165], ["O", 0.2646, 0.3058, 0.7548], ["N", 0.9472, 0.6031, 0.9098], ["O", 0.6948, 0.9828, 0.756], ["O", 0.2765, 0.6414, 0.6597], ["O", 0.2416, 0.3982, 0.8565], ["Al", 0.7131, 0.8144, 0.8188], ["Be", 0.7903, 0.5849, 0.7014], ["Al", 0.9478, 0.5403, 0.8678], ["O", 0.8774, 0.8943, 0.841], ["O", 0.03, 0.0747, 0.9549], ["Al", 0.4092, 0.6514, 0.7261], ["O", 0.5089, 0.0112, 0.6618], ["O", 0.3864, 0.6755, 0.7639], ["O", 0.4782, 0.5595, 0.6607], ["O", 0.0575, 0.7899, 0.7647], ["Al", 0.9207, 0.4543, 0.9341], ["N", 0.7542, 0.8463, 0.9625], ["O", 0.6454, 0.4261, 0.9088], ["Be", 0.8289, 0.9715, 0.7737], ["Al", 0.1255, 0.7536, 0.9016], ["O", 0.109, 0.7272, 0.8633], ["O", 0.0791, 0.1055, 0.815], ["O", 0.7932, 0.1155, 0.9599], ["Be", 0.0501, 0.9734, 0.833], ["Be", 0.6679, 0.9714, 0.9019], ["Be", 0.8301, 0.0094, 0.6714], ["O", 0.4876, 0.4193, 0.8631], ["Al", 0.148, 0.1741, 0.6704], ["Al", 0.145, 0.1638, 0.7792], ["Al", 0.6968, 0.6873, 0.7486], ["Al", 0.5485, 0.6955, 0.887], ["Be", 0.3756, 0.7505, 0.9006], ["O", 0.8929, 0.3128, 0.8079], ["O", 0.9204, 0.3237, 0.9107], ["Be", 0.784, 0.2517, 0.891], ["O", 0.2406, 0.7052, 0.9168], ["O", 0.8264, 0.9926, 0.9036], ["O", 0.5562, 0.8601, 0.8023], ["Be", 0.2938, 0.6471, 0.7912], ["N", 0.2626, 0.5003, 0.7115], ["O", 0.2021, 0.3404, 0.6555], ["O", 0.6662, 0.1114, 0.9057], ["Al", 0.3345, 0.3757, 0.8867], ["Al", 0.6749, 0.6805, 0.9459], ["Al", 0.3178, 0.9858, 0.9454], ["O", 0.3217, 0.642, 0.9625], ["Al", 0.4432, 0.3679, 0.7658], ["Al", 0.6672, 0.2887, 0.7335], ["O", 0.9834, 0.0427, 0.6578]]}, "definitions": "The barrier for holes is the channel's valence edge less the insulator's, and that for electrons is the insulator's conduction edge less the channel's. By our own rule, the glass's valence edge passes over one filled level for every 20 anions, which in oxides usually puts it 0.2 to 0.7 eV under the highest, and with nitrogen can put it further. Its conduction edge passes over up to as many empty levels that are spread over fewer than ten atoms.", "run_times": ["r²SCAN and HSE06 on the channel's crystal (4 atoms): 11 s on 16 vCPUs (Intel Xeon).", "melt, quench and vibrations of the glass with PET-MAD, 6 runs (137 atoms): 1,790 to 4,891 s each on 4 vCPUs (AMD EPYC, Intel Xeon).", "r²SCAN relaxation of the glass in the DFT code, 6 runs (137 atoms): 186 to 353 s each on 16 vCPUs (Intel Xeon).", "levels of the glass in the DFT code, once with HSE06 and twice with dielectric-dependent PBE0, 6 runs (137 atoms): 240 to 416 s each on 16 vCPUs (Intel Xeon).", "melt and quench of the insulator on the channel with PET-MAD, 10 runs (314 atoms): 966 to 2,227 s each on 16 vCPUs (AMD EPYC, Intel Xeon).", "r²SCAN relaxation of the stack in the DFT code, 10 runs (404 atoms): 318 to 654 s each on 16 vCPUs (Intel Xeon)."]}